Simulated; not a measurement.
{"formula": "UCuSn", "space_group": "P6_3/mmc", "property": "plasma frequency and Fermi velocity", "method": {"name": "r²SCAN", "program": "The DFT code and BoltzTraP2 26.3.1", "known_error": "In our tests on 28 metals, its plasma frequencies missed the measured ones by 13% in the median and were mostly too high, most of all in the magnets Fe and FeSn, at 1.7 and 2.6 times the measured."}, "notes": ["BoltzTraP2 interpolated the bands from 899 irreducible k-points. The sums over the Fermi surface are at 300 K, without spin–orbit coupling, averaged over magnetic domains. The plasma frequency is Drude's, unscreened. All electrons are taken to have one mean free path λ, which isn't calculated. Correlations that make electrons heavier are left out.", "In reality an actinide's 5f bands are much changed by spin–orbit coupling and by correlation, which are left out, so these figures are only a rough guide wherever those bands reach the Fermi level.", "These are the figures of the magnetic order that is given, and can change much with that order.", "The remaining notes are on the crystal's structure and ground state.", "A partly filled 5f shell has several states in r²SCAN, and a calculation can end in one that is up to 0.1 eV per atom above the lowest, with another gap and another ranking of the magnetic orders. In our tests, r²SCAN's volumes for metals with moments on uranium ran from 4% too small to 7% too large.", "DFT can miss strong correlation in the 5f bands of uranium, so the real states at the Fermi level may be quite different.", "r²SCAN can give a metal moments that are too large, or that the real one lacks, and can choose the wrong order."], "caution": "The crystal's structure or ground state is in some doubt; see the notes after the results.", "structure": {"cell": {"a": 4.559, "c": 7.577}, "sites": [["U", "2a", 0, 0, 0], ["Cu", "2c", "1/3", "2/3", 0.25], ["Sn", "2d", "1/3", "2/3", 0.75]], "relaxed_in": "r²SCAN", "starting_structure": "a calculated one from the Materials Project"}, "values": {"plasma_frequency_eV": 1.4, "rms_fermi_velocity_1e5_m_per_s": 2.18, "resistivity_times_mean_free_path_1e-16_ohm_m2": 63.6, "lowest_plasma_frequency_eV": 1.09, "highest_plasma_frequency_eV": 1.53, "resistivity_times_mean_free_path_along_best_axis_1e-16_ohm_m2": 56.8, "resistivity_times_mean_free_path_along_worst_axis_1e-16_ohm_m2": 83.9}, "ground_state": {"method": "r²SCAN", "program": "dft", "energy_above_hull_meV_per_atom": 5, "magnetic_order": "antiferromagnetic"}, "notes_on_the_results": {"notes": ["The plasma frequency is 1.53 eV in the ab plane and 1.09 along c, with a root mean square of 1.40. On their own k-mesh, these sums have 0.36 states per eV and atom at the Fermi level.", "The resistivity times λ is 56.8 × 10⁻¹⁶ Ω m² in the ab plane and 83.9 along c, with a harmonic mean of 63.6.", "The remaining notes are on the crystal's structure and ground state.", "The crystal's relaxation moved far from the starting structure.", "The ground state's moments on uranium are the spins alone, without the orbital moments that spin–orbit coupling brings. The real moments on uranium, and their order, may be quite different, and in many such metals they vanish.", "In its magnetic order, a distortion strains the crystal by up to 0.9% and shifts atoms by up to 0.05 Å, which is averaged out in the structure that is given.", "Spin–orbit coupling takes the ground state's density of states at the Fermi level from 0.35 to 0.44 per eV per atom."]}, "run_times": {"this_property": ["r²SCAN single point with band energies, 8 runs (12 atoms, 320 k-points, spin-polarised): from 74 s (bands at 60 k-points) to 2.5 min (bands at 449 k-points) on 16 vCPUs (AMD EPYC), summing to 15 min.", "BoltzTraP2, band interpolation and Boltzmann transport, 4 runs (12 atoms, 18 bands): from 3 s (60 irreducible k-points) to 8 s (899 irreducible k-points) on 4 vCPUs (AMD EPYC), summing to 20 s.", "Together these used 4.0 vCPU-hours."]}}